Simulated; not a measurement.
{"series": "Mg adatoms on Si(111), with different endings", "what_changes": "the surface's ending", "about": "These values are gathered from the members' own records, and the series may have further members that aren't given here. A pair of members is compared in the methods that have both. The methods disagree on it if two put it in opposite orders, each by more than any stated margin, and it's otherwise too close to tell if one is within that margin. Signs are counted likewise. A percentage is null where the mean size is within the margin. Agreement between methods doesn't show that they're right.", "quantities": [{"quantity": "barrier for hopping, in the easiest direction, in eV", "methods_and_checks": ["Plane-wave PAW in the DFT code. Sites and paths were searched on a learned potential that was corrected to each member's first method, and were converged in every semilocal one, while any hybrid's values are single points. A barrier for hopping is the highest saddle on the lowest route that was found from the adatom's lowest site to a copy of it, less that site's energy. On flat faces, mostly of metals, r²SCAN+rVV10's barriers have a median error of 26% against 87 measurements, which misses our mark of 20%. Only 9 of them weren't on metals."], "members": [{"member": "Si(111), with one CH₃ on each top Si atom", "note": "Its own record lists a doubt. The search's lowest site opens no bond of the surface's caps. A separate start, with the atom inside one of the surface's bonds to H, ended with one C–H bond open, 0.13 eV higher in r²SCAN+rVV10. That is only a local minimum, and other such structures, which can be far lower, weren't sought.", "r²SCAN+rVV10": 0.003, "rev-vdW-DF2": 0.003, "PBEsol": 0.003, "HSE06": 0.0}, {"member": "Si(111), with one Cl on each top Si atom", "note": "Its own record lists a doubt, and the adatom is only metastable on the surface. A rearranged structure has an adsorption energy of -2.61 eV in r²SCAN+rVV10.", "r²SCAN+rVV10": 0.321, "rev-vdW-DF2": 0.288, "PBEsol": 0.283, "HSE06": 0.351}, {"member": "Si(111), with one F on each top Si atom", "note": "Its own record lists a doubt.", "r²SCAN+rVV10": 0.226, "rev-vdW-DF2": 0.207, "PBEsol": 0.445, "HSE06": 0.164}, {"member": "Si(111), with one H on each top Si atom", "note": "Its own record lists a doubt, and the adatom is only metastable on the surface. The search's lowest site opens no bond of the surface's caps. A separate start, with the atom inside one of the surface's bonds to H, ended with one Si–H bond open, 0.49 eV lower in r²SCAN+rVV10. So any barriers are those of a metastable adatom, and the barrier to that reaction wasn't calculated. Any adsorption energy in this series is that of the opened structure.", "r²SCAN+rVV10": 0.009, "rev-vdW-DF2": 0.007, "PBEsol": 0.028, "HSE06": 0.004}], "agreement": {"margin": 0.02, "all methods": {"on_each_member's_sign": {"agree": 2, "disagree": 0, "too_close_to_tell": 2}, "on_each_pair's_order": {"agree": 4, "disagree": 1, "too_close_to_tell": 1}}, "rev-vdW-DF2 against r²SCAN+rVV10": {"on_each_member's_sign": {"agree": 2, "disagree": 0, "too_close_to_tell": 2}, "on_each_pair's_order": {"agree": 5, "disagree": 0, "too_close_to_tell": 1}, "mean_difference": -0.0135, "mean_absolute_difference_as_percent_of_the_mean_size": 9.7, "mean_absolute_difference_in_changes_between_members_as_percent_of_their_mean_size": 9.9}, "PBEsol against r²SCAN+rVV10": {"on_each_member's_sign": {"agree": 2, "disagree": 0, "too_close_to_tell": 2}, "on_each_pair's_order": {"agree": 4, "disagree": 1, "too_close_to_tell": 1}, "mean_difference": 0.05, "mean_absolute_difference_as_percent_of_the_mean_size": 49.4, "mean_absolute_difference_in_changes_between_members_as_percent_of_their_mean_size": 67.5}, "HSE06 against r²SCAN+rVV10": {"on_each_member's_sign": {"agree": 2, "disagree": 0, "too_close_to_tell": 2}, "on_each_pair's_order": {"agree": 5, "disagree": 0, "too_close_to_tell": 1}, "mean_difference": -0.01, "mean_absolute_difference_as_percent_of_the_mean_size": 17.9, "mean_absolute_difference_in_changes_between_members_as_percent_of_their_mean_size": 23.7}}}, {"quantity": "adsorption energy, in eV", "methods_and_checks": ["Plane-wave PAW in the DFT code. Sites and paths were searched on a learned potential that was corrected to each member's first method, and were converged in every semilocal one, while any hybrid's values are single points. An adsorption energy is from the clean slab and the free atom, and is negative where the atom binds. Against 26 measured adsorption energies of metal atoms, nearly all on metals, r²SCAN+rVV10's median error is 26% (0.53 eV; always guessing the measured median gives 15%), and it binds too strongly in 21. That misses our mark of 10%."], "members": [{"member": "Si(111), with one CH₃ on each top Si atom", "note": "Its own record lists a doubt. The search's lowest site opens no bond of the surface's caps. A separate start, with the atom inside one of the surface's bonds to H, ended with one C–H bond open, 0.13 eV higher in r²SCAN+rVV10. That is only a local minimum, and other such structures, which can be far lower, weren't sought.", "r²SCAN+rVV10": -0.112, "rev-vdW-DF2": -0.121, "PBEsol": -0.052, "HSE06+D3(BJ)": -0.216}, {"member": "Si(111), with one Cl on each top Si atom", "note": "Its own record lists a doubt, and the adatom is only metastable on the surface. A rearranged structure has an adsorption energy of -2.61 eV in r²SCAN+rVV10.", "r²SCAN+rVV10": -0.97, "rev-vdW-DF2": -0.624, "PBEsol": -1.228, "HSE06+D3(BJ)": -0.882}, {"member": "Si(111), with one F on each top Si atom", "note": "Its own record lists a doubt.", "r²SCAN+rVV10": -0.949, "rev-vdW-DF2": -0.743, "PBEsol": -1.119, "HSE06+D3(BJ)": -0.726}, {"member": "Si(111), with one H on each top Si atom", "note": "Its own record lists a doubt, and the adatom is only metastable on the surface. The search's lowest site opens no bond of the surface's caps. A separate start, with the atom inside one of the surface's bonds to H, ended with one Si–H bond open, 0.49 eV lower in r²SCAN+rVV10. So any barriers are those of a metastable adatom, and the barrier to that reaction wasn't calculated. Any adsorption energy in this series is that of the opened structure.", "r²SCAN+rVV10": -0.601, "rev-vdW-DF2": -0.404, "PBEsol": -0.454}], "agreement": {"margin": 0.02, "all methods": {"on_each_member's_sign": {"agree": 4, "disagree": 0}, "on_each_pair's_order": {"agree": 5, "disagree": 1}}, "rev-vdW-DF2 against r²SCAN+rVV10": {"on_each_member's_sign": {"agree": 4, "disagree": 0}, "on_each_pair's_order": {"agree": 5, "disagree": 1}, "mean_difference": 0.185, "mean_absolute_difference_as_percent_of_the_mean_size": 28.8, "mean_absolute_difference_in_changes_between_members_as_percent_of_their_mean_size": 36.8}, "PBEsol against r²SCAN+rVV10": {"on_each_member's_sign": {"agree": 4, "disagree": 0}, "on_each_pair's_order": {"agree": 6, "disagree": 0}, "mean_difference": -0.0553, "mean_absolute_difference_as_percent_of_the_mean_size": 24.1, "mean_absolute_difference_in_changes_between_members_as_percent_of_their_mean_size": 49.5}, "HSE06+D3(BJ) against r²SCAN+rVV10": {"on_each_member's_sign": {"agree": 3, "disagree": 0}, "on_each_pair's_order": {"agree": 3, "disagree": 0}, "mean_difference": 0.069, "mean_absolute_difference_as_percent_of_the_mean_size": 20.4, "mean_absolute_difference_in_changes_between_members_as_percent_of_their_mean_size": 38.1}}}]}